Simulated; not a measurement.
{"series": "Ions by the loss of OiPr from ZrClₙ(OiPr), in the gas", "what_changes": "the number of Cl ligands, n", "about": "These values are gathered from the members' own records, and the series may have further members that aren't given here. A pair of members is compared in the methods that have both. The methods disagree on it if two put it in opposite orders, each by more than any stated margin, and it's otherwise too close to tell if one is within that margin. Signs are counted likewise. A percentage is null where the mean size is within the margin. Agreement between methods doesn't show that they're right.", "quantities": [{"quantity": "the threshold at 0 K of dissociative attachment, with the electron on what is lost, in eV", "methods_and_checks": ["A threshold is the least energy that an electron has to bring for the parts at rest, with no barrier or resonance calculated, and a negative one means that the step gives out energy. Single points in PySCF, in a triple-zeta basis with diffuse functions (quadruple zeta for CCSD(T)), on ωB97X-D3(BJ) structures, with a shared spin–orbit shift and, unless the value is vertical, zero-point energy. A member may never have been made. Each ion has the lowest form that any start reached. Other isomers weren't searched for, and may lie lower. Thresholds of attachment aren't checked against measurements."], "members": [{"member": "e⁻ + Zr(OiPr) → Zr + OiPr⁻", "note": "In the reference determinant of B2GP-PLYP-D3(BJ), Zr(OiPr) is a mixture of spins (⟨S²⟩ is 0.95, against 0.75 for a pure doublet), which makes B2GP-PLYP-D3(BJ) less sure. One determinant may give only part of the spin–orbit lowering of the free Zr, so thresholds that produce it may be too high.", "ωB97M-V": 3.11, "PBE0-D3(BJ)": 3.19, "r²SCAN-D4": 3.13, "B2GP-PLYP-D3(BJ)": 3.18, "CCSD(T)": 3.24}, {"member": "e⁻ + ZrCl2(OiPr) → ZrCl2 + OiPr⁻", "ωB97M-V": 3.61, "PBE0-D3(BJ)": 3.56, "r²SCAN-D4": 3.52, "B2GP-PLYP-D3(BJ)": 3.7, "CCSD(T)": 3.71}, {"member": "e⁻ + ZrCl3(OiPr) → ZrCl3 + OiPr⁻", "ωB97M-V": 3.34, "PBE0-D3(BJ)": 3.33, "r²SCAN-D4": 3.28, "B2GP-PLYP-D3(BJ)": 3.48}], "agreement": {"margin": 0.05, "all methods": {"on_each_member's_sign": {"agree": 3, "disagree": 0}, "on_each_pair's_order": {"agree": 3, "disagree": 0}}, "PBE0-D3(BJ) against ωB97M-V": {"on_each_member's_sign": {"agree": 3, "disagree": 0}, "on_each_pair's_order": {"agree": 3, "disagree": 0}, "mean_difference": 0.00667, "mean_absolute_difference_as_percent_of_the_mean_size": 1.4, "mean_absolute_difference_in_changes_between_members_as_percent_of_their_mean_size": 26.0}, "r²SCAN-D4 against ωB97M-V": {"on_each_member's_sign": {"agree": 3, "disagree": 0}, "on_each_pair's_order": {"agree": 3, "disagree": 0}, "mean_difference": -0.0433, "mean_absolute_difference_as_percent_of_the_mean_size": 1.7, "mean_absolute_difference_in_changes_between_members_as_percent_of_their_mean_size": 22.0}, "B2GP-PLYP-D3(BJ) against ωB97M-V": {"on_each_member's_sign": {"agree": 3, "disagree": 0}, "on_each_pair's_order": {"agree": 3, "disagree": 0}, "mean_difference": 0.1, "mean_absolute_difference_as_percent_of_the_mean_size": 3.0, "mean_absolute_difference_in_changes_between_members_as_percent_of_their_mean_size": 14.0}, "CCSD(T) against ωB97M-V": {"on_each_member's_sign": {"agree": 2, "disagree": 0}, "on_each_pair's_order": {"agree": 1, "disagree": 0}, "mean_difference": 0.115, "mean_absolute_difference_as_percent_of_the_mean_size": 3.4, "mean_absolute_difference_in_changes_between_members_as_percent_of_their_mean_size": 6.0}}}, {"quantity": "the threshold at 0 K of dissociative ionisation, in eV", "methods_and_checks": ["A threshold is the least energy that an electron has to bring for the parts at rest, with no barrier or resonance calculated, and a negative one means that the step gives out energy. Single points in PySCF, in a triple-zeta basis with diffuse functions (quadruple zeta for CCSD(T)), on ωB97X-D3(BJ) structures, with a shared spin–orbit shift and, unless the value is vertical, zero-point energy. A member may never have been made. Each ion has the lowest form that any start reached. Other isomers weren't searched for, and may lie lower. The check that follows covers only the members that are marked as within it. On 16 measured thresholds of dissociative ionisation (of halomethanes, three hydrides and three carbonyls), ωB97M-V is off by a mean of 0.25 eV (2.1%), which passes the limit of 3% that was set beforehand, as do its trends."], "members": [{"member": "e⁻ + Zr(OiPr) → Zr⁺ + OiPr + 2 e⁻", "note": "In the reference determinant of B2GP-PLYP-D3(BJ), Zr(OiPr) is a mixture of spins (⟨S²⟩ is 0.95, against 0.75 for a pure doublet), which makes B2GP-PLYP-D3(BJ) less sure. One determinant may give only part of the spin–orbit lowering of the free Zr⁺, so thresholds that produce it may be too high.", "ωB97M-V": 11.4, "PBE0-D3(BJ)": 11.14, "r²SCAN-D4": 11.16, "B2GP-PLYP-D3(BJ)": 11.47, "CCSD(T)": 11.69}, {"member": "e⁻ + ZrCl2(OiPr) → ZrCl2⁺ + OiPr + 2 e⁻", "ωB97M-V": 12.54, "PBE0-D3(BJ)": 12.41, "r²SCAN-D4": 12.4, "B2GP-PLYP-D3(BJ)": 12.71, "CCSD(T)": 12.79}, {"member": "e⁻ + ZrCl3(OiPr) → ZrCl3⁺ + OiPr + 2 e⁻", "ωB97M-V": 12.95, "PBE0-D3(BJ)": 12.77, "r²SCAN-D4": 12.72, "B2GP-PLYP-D3(BJ)": 13.08}], "agreement": {"margin": 0.05, "all methods": {"on_each_member's_sign": {"agree": 3, "disagree": 0}, "on_each_pair's_order": {"agree": 3, "disagree": 0}}, "PBE0-D3(BJ) against ωB97M-V": {"on_each_member's_sign": {"agree": 3, "disagree": 0}, "on_each_pair's_order": {"agree": 3, "disagree": 0}, "mean_difference": -0.19, "mean_absolute_difference_as_percent_of_the_mean_size": 1.5, "mean_absolute_difference_in_changes_between_members_as_percent_of_their_mean_size": 8.4}, "r²SCAN-D4 against ωB97M-V": {"on_each_member's_sign": {"agree": 3, "disagree": 0}, "on_each_pair's_order": {"agree": 3, "disagree": 0}, "mean_difference": -0.203, "mean_absolute_difference_as_percent_of_the_mean_size": 1.7, "mean_absolute_difference_in_changes_between_members_as_percent_of_their_mean_size": 6.5}, "B2GP-PLYP-D3(BJ) against ωB97M-V": {"on_each_member's_sign": {"agree": 3, "disagree": 0}, "on_each_pair's_order": {"agree": 3, "disagree": 0}, "mean_difference": 0.123, "mean_absolute_difference_as_percent_of_the_mean_size": 1.0, "mean_absolute_difference_in_changes_between_members_as_percent_of_their_mean_size": 6.5}, "CCSD(T) against ωB97M-V": {"on_each_member's_sign": {"agree": 2, "disagree": 0}, "on_each_pair's_order": {"agree": 1, "disagree": 0}, "mean_difference": 0.27, "mean_absolute_difference_as_percent_of_the_mean_size": 2.3, "mean_absolute_difference_in_changes_between_members_as_percent_of_their_mean_size": 3.5}}}, {"quantity": "the threshold at 0 K of dissociative attachment, with the electron on what remains, in eV", "methods_and_checks": ["A threshold is the least energy that an electron has to bring for the parts at rest, with no barrier or resonance calculated, and a negative one means that the step gives out energy. Single points in PySCF, in a triple-zeta basis with diffuse functions (quadruple zeta for CCSD(T)), on ωB97X-D3(BJ) structures, with a shared spin–orbit shift and, unless the value is vertical, zero-point energy. A member may never have been made. Each ion has the lowest form that any start reached. Other isomers weren't searched for, and may lie lower. Thresholds of attachment aren't checked against measurements."], "members": [{"member": "e⁻ + Zr(OiPr) → Zr⁻ + OiPr", "note": "In the reference determinant of B2GP-PLYP-D3(BJ), Zr(OiPr) is a mixture of spins (⟨S²⟩ is 0.95, against 0.75 for a pure doublet), which makes B2GP-PLYP-D3(BJ) less sure. One determinant may give only part of the spin–orbit lowering of the free Zr⁻, so thresholds that produce it may be too high.", "ωB97M-V": 4.55, "PBE0-D3(BJ)": 4.21, "r²SCAN-D4": 4.13, "B2GP-PLYP-D3(BJ)": 4.76, "CCSD(T)": 4.75}, {"member": "e⁻ + ZrCl2(OiPr) → ZrCl2⁻ + OiPr", "ωB97M-V": 3.78, "PBE0-D3(BJ)": 3.92, "r²SCAN-D4": 3.87, "B2GP-PLYP-D3(BJ)": 4.01, "CCSD(T)": 3.95}, {"member": "e⁻ + ZrCl3(OiPr) → ZrCl3⁻ + OiPr", "note": "The methods disagree on the spin of ZrCl3⁻: the triplet is lower in PBE0-D3(BJ), by up to 0.02 eV. The relaxed ZrCl3⁻ is taken as the singlet in every method. In the reference determinant of B2GP-PLYP-D3(BJ), ZrCl3⁻ is a mixture of spins (⟨S²⟩ is 0.62, against 0.00 for a pure singlet), which makes B2GP-PLYP-D3(BJ) less sure.", "ωB97M-V": 3.64, "PBE0-D3(BJ)": 3.67, "r²SCAN-D4": 3.66, "B2GP-PLYP-D3(BJ)": 3.96}], "agreement": {"margin": 0.05, "all methods": {"on_each_member's_sign": {"agree": 3, "disagree": 0}, "on_each_pair's_order": {"agree": 2, "disagree": 0, "too_close_to_tell": 1}}, "PBE0-D3(BJ) against ωB97M-V": {"on_each_member's_sign": {"agree": 3, "disagree": 0}, "on_each_pair's_order": {"agree": 3, "disagree": 0}, "mean_difference": -0.0567, "mean_absolute_difference_as_percent_of_the_mean_size": 4.3, "mean_absolute_difference_in_changes_between_members_as_percent_of_their_mean_size": 52.7}, "r²SCAN-D4 against ωB97M-V": {"on_each_member's_sign": {"agree": 3, "disagree": 0}, "on_each_pair's_order": {"agree": 3, "disagree": 0}, "mean_difference": -0.103, "mean_absolute_difference_as_percent_of_the_mean_size": 4.4, "mean_absolute_difference_in_changes_between_members_as_percent_of_their_mean_size": 56.0}, "B2GP-PLYP-D3(BJ) against ωB97M-V": {"on_each_member's_sign": {"agree": 3, "disagree": 0}, "on_each_pair's_order": {"agree": 2, "disagree": 0, "too_close_to_tell": 1}, "mean_difference": 0.253, "mean_absolute_difference_as_percent_of_the_mean_size": 6.3, "mean_absolute_difference_in_changes_between_members_as_percent_of_their_mean_size": 12.1}, "CCSD(T) against ωB97M-V": {"on_each_member's_sign": {"agree": 2, "disagree": 0}, "on_each_pair's_order": {"agree": 1, "disagree": 0}, "mean_difference": 0.185, "mean_absolute_difference_as_percent_of_the_mean_size": 4.4, "mean_absolute_difference_in_changes_between_members_as_percent_of_their_mean_size": 3.9}}}]}